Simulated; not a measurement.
{"subject": "A step of wet etching: the W–O bond of WO₂(OH)–OWO₂OH, attacked in water by HO₂⁻, keeping its O–O bond, with 3 further water molecules", "context": "The cluster is a free molecule that stands for one site of WO₃, as on the metal in an oxidising bath, with no lattice to hold it. A metal starts with at most four neighbours here, fewer than it has in many solids, and so may react far more easily than its film. Its levels include its uptake of water, which is taken to be fast, so they aren't like for like with a nonmetal's. It can take up only the case's own few waters, which it shares with any second metal, so it may still have too few. The etchant is met in the SC-1 clean. Clusters and etchants are crossed systematically, so this needn't be a workable etch, and one step's rate isn't a film's etch rate.", "cluster_smiles": "[O]=[W](=[O])([OH])[O:2][W:1](=[O])(=[O])[OH]", "etchant_smiles": "[O-:3]O", "numbered_atoms": "1 is the centre, 2 leaves it, and 3 or an atom like it attacks. Protons on N, O, S and halogens are free to move, so the names are of the starting forms.", "total_charge": -1, "method": {"search": "A learned potential (OrbMol-v2), with a correction for the solvent that we fitted to DFT, searched at random for the complexes, intermediates and saddles, with protons passing directly or by way of the other molecules. It kept only paths on which the named etchant breaks the named bond, though a water may bind the centre too, and which leave the cluster's other bonds whole. So an attack by another of the molecules, on another bond or on a capping group may be faster. It also left out structures with a further bridge to a metal, which can be much lower. Most of that search ran on a quicker network that we taught to copy the potential, which then refined the lowest. A second search tried more of the waters on each metal, and other ways of sharing them and their protons, at the minima and saddles of the likelier paths, and a third did so again at those that then seemed to decide the barrier. DFT converged those that seemed clearly lower, and ωB97M-V chose among them. B3LYP-D4 binds each of a metal's ligands about 10 kJ/mol more weakly than ωB97M-V. That, and its liking for H₃O⁺, were then allowed for in choosing those forms, the paths and the side wells. All structures are closed shells, so no path by way of radicals, or of the solid's own electrons and holes, was searched.", "structures_and_vibrations": "B3LYP-D4 in PySCF, in a C-PCM continuum of water with SMD's radii (but at least 2 Å for metals), then converged the lowest candidates, followed each saddle downhill to both its ends by relaxations in short steps, and gave the vibrations, by differences of its forces. Its basis is def2-SVP on H to F, and def2-TZVP on heavier atoms without the main groups' f functions, with diffuse functions on N, chalcogens and halogens. Every structure, vibration and energy here is from DFT or beyond. ", "energies": "Final energies are single points by PySCF, in the def2-TZVPD basis with density fitting, in SMD's continuum of water at 25 °C, with SMD18's radii for Br and I and at least 2 Å for each metal. Elements past Kr have def2's scalar-relativistic core potentials, and there is no other relativity, no spin–orbit coupling and no counterpoise correction. The second continuum is C-PCM, with 1.2 times the van der Waals radii (1.32 Å for H, and at least 2.4 Å for metals) and no surface tensions. The values in a vacuum are on the same structures. There most ions with two or more negative charges don't bind their last electrons, which only the basis holds in. CCSD(T) is a composite estimate of its basis limit in a vacuum, with ωB97M-V's solvation energy added: Hartree–Fock in quadruple zeta, MP2's correlation extrapolated from triple and quadruple zeta (both by PySCF), and Psi4's DLPNO-CCSD(T) less its local MP2 in triple zeta, with its normal cut-offs, but for a tight one on pairs and looser ones on triples. The bases are jun-cc-pV(n+d)Z for H, B to F and Al to Cl, cc-pwCVnZ for the d block, and aug-cc-pwCVnZ less its highest diffuse shell for the heavier p block, with core potentials from Cu on. The d block's outer cores and the heavier p block's d shells are correlated, and other cores are frozen. On 14 small reactions of ours, the local approximation was 0.014 eV (0.6% of their mean size) from canonical CCSD(T) on average, and at most 0.04 eV (3%), and bound every complex a little too weakly.", "charges_and_bond_orders": "Charges, Wiberg's bond orders (both in intrinsic atomic orbitals) and frontier levels are ωB97M-V's in SMD. Atoms are numbered by their lines in that point's own structure, and angles are in degrees.", "free_energies": "A free energy adds to each method's energy the zero-point and thermal terms of a rigid rotor and harmonic oscillator, with Grimme's free-rotor entropy for soft modes, at 1 mol/L. Each state is the lowest arrangement that was found for it, with no symmetry number or entropy of conformers, so values are for one bond. Changes of conformer and of hydrogen bonds, the moves of protons away from an intermediate's centre or within the reactants' and products' complexes, and a metal's uptake of water are all taken to be fast.", "barriers_and_rates": "The barrier is the largest rise in free energy along the path, from the separate reactants, their complex, or any intermediate that is reached before that rise's top. B3LYP-D4, with estimated thermal terms, judges which minima off the path are so reached. But where such a minimum seemed deep enough to raise the barrier, and its way in lay within about 30 kJ/mol of that top, ωB97M-V at 25 °C settles it for all methods. Every method's barrier is along the path that is lowest by ωB97M-V, which needn't be its own lowest. Rates are Eyring's, with no tunnelling or recrossing. The continuum is that of pure water at 25 °C at every temperature, which is a rough stand-in for a hot or concentrated bath, and its own entropy is counted in the energy. Bringing molecules together costs a gas's entropy here, so a barrier from the separate reactants probably grows too fast with temperature, by roughly 15 kJ/mol in 100 K, and these rates give no reliable activation energy."}, "known_errors": "These calculations missed their check against measurements, in every method. On 31 measured rates of molecules in water, ωB97M-V's barriers are 13 kJ/mol (17%) off on average, which is over a hundredfold in rate. It orders 49 of 53 clearly different pairs of molecules' rates rightly, but its differences are about as far off as the measured ones are large. Against 19 etch rates of Si, Ge and their compounds, each taken as one site's barrier, it's 27 kJ/mol (30%) off, and orders only 16 of 21 clear pairs rightly, so it doesn't predict selectivities. Its 22 activation energies are 30 kJ/mol (51%) too low on average. No molecule tested an oxidation, fluoride's attack on Si, or any bond of Si or Ge but Si–O, and nothing tested HfO₂, ZrO₂, a low-k film or any III–V compound but AlN. For metals, ωB97M-V's barriers are 15 kJ/mol (29%) too low on average for eight exchanges on dissolved Al and Ga. Against nine etch rates of metals' oxides they are 44 (54%) too low, and order only 8 of 14 clear pairs rightly. In our own tests, three new searches in place of the one, with an earlier and less thorough way of following them up, moved 102 barriers by 4 kJ/mol (6%) on average, 13 of them by over 10, and by at most 26. Converging and vibrating the structures again in a triple-zeta basis on every atom moved 21 smaller cases' barriers by 1.2 kJ/mol (1.4%) on average, and by at most 4. The forces leave out the grid's response. Adding it, on a finer grid, moved 34 structures' free energies by 0.3 kJ/mol on average (0.4% of a typical barrier), and by at most 3.", "separate_reactants": {"about": "The zero of every level is the cluster alone at 1 mol/L, and the etchant together with its waters at 1 mol/L, each in the continuum. Its metal has taken up no more water there, so the other levels include any that it then binds. The etchant's waters are arranged as in a further search, for forms with fewer hydrogen bonds, whose softer vibrations lower the free energy. ", "cluster": {"centre": "W6", "centre's_charge": 2.16, "centre's_neighbours": [{"atoms": "W6–O5", "group": "O(W), which leaves", "length_ang": 1.892, "bond_order": 0.8, "charge": -0.81, "hydrogen_bonds_accepted": 0}, {"atoms": "W6–O7", "group": "OH", "length_ang": 1.877, "bond_order": 0.91, "charge": -0.78, "hydrogen_bonds_accepted": 0, "angle_from_the_leaving_atom": 113}, {"atoms": "W6–O8", "group": "O", "length_ang": 1.726, "bond_order": 1.68, "charge": -0.71, "hydrogen_bonds_accepted": 0, "angle_from_the_leaving_atom": 110}, {"atoms": "W6–O9", "group": "O", "length_ang": 1.725, "bond_order": 1.69, "charge": -0.71, "hydrogen_bonds_accepted": 0, "angle_from_the_leaving_atom": 109}], "highest_filled_eV": -11.31, "lowest_empty_eV": 0.129, "imaginary_modes_counted_as_real_per_cm": ["20i"]}, "etchant_with_its_waters": {"molecules": "HO₂⁻ + 3 H₂O", "highest_filled_eV": -8.871, "imaginary_modes_counted_as_real_per_cm": ["54i"]}}, "mechanism": "binding first: the metal takes a new group, beside its waters or in place of one, and the bond breaks afterwards", "lowest_path_found": [{"point": "the reactants' complex", "molecules": "W₂H₅O₉⁻ + H₂O₂ + H₂O", "free_energy_at_25_C_kJ_per_mol": {"ωB97M-V": -100.1, "PBE0-D3(BJ)": -98.3, "r²SCAN-D4": -107.7, "LC-ωPBE-D3(BJ)": -98.4, "ωB97M-V in C-PCM": -144.4}, "energy_without_thermal_terms_by_ωB97M-V_kJ_per_mol": -202.7, "centre": "W6", "centre's_charge": 2.08, "centre's_neighbours": [{"atoms": "W6–O5", "group": "O(W), which leaves", "length_ang": 1.874, "bond_order": 0.85, "charge": -0.84, "hydrogen_bonds_accepted": 0}, {"atoms": "W6–O7", "group": "O", "length_ang": 1.777, "bond_order": 1.37, "charge": -0.85, "hydrogen_bonds_accepted": 1, "angle_from_the_leaving_atom": 110}, {"atoms": "W6–O8", "group": "O", "length_ang": 1.758, "bond_order": 1.51, "charge": -0.84, "hydrogen_bonds_accepted": 0, "angle_from_the_leaving_atom": 110}, {"atoms": "W6–O9", "group": "O", "length_ang": 1.773, "bond_order": 1.39, "charge": -0.85, "hydrogen_bonds_accepted": 1, "angle_from_the_leaving_atom": 110}]}, {"point": "saddle 1", "what": "Between the two ends of its descents, W6–O10 forms.", "unstable_mode_per_cm": "38i", "that_mode_mostly_changes": ["W6–O10"], "free_energy_at_25_C_kJ_per_mol": {"ωB97M-V": -81.4, "PBE0-D3(BJ)": -68.6, "r²SCAN-D4": -87.5, "LC-ωPBE-D3(BJ)": -81.0, "ωB97M-V in C-PCM": -138.1}, "energy_without_thermal_terms_by_ωB97M-V_kJ_per_mol": -176.7, "centre": "W6", "centre's_charge": 2.09, "centre's_neighbours": [{"atoms": "W6–O5", "group": "O(W), which leaves", "length_ang": 1.939, "bond_order": 0.71, "charge": -0.83, "hydrogen_bonds_accepted": 0}, {"atoms": "W6–O7", "group": "O", "length_ang": 1.738, "bond_order": 1.63, "charge": -0.75, "hydrogen_bonds_accepted": 0, "angle_from_the_leaving_atom": 99}, {"atoms": "W6–O8", "group": "O", "length_ang": 1.764, "bond_order": 1.5, "charge": -0.77, "hydrogen_bonds_accepted": 1, "angle_from_the_leaving_atom": 95}, {"atoms": "W6–O9", "group": "OH", "length_ang": 2.032, "bond_order": 0.56, "charge": -0.86, "hydrogen_bonds_accepted": 1, "angle_from_the_leaving_atom": 80}, {"atoms": "W6–O10", "group": "OH(O)", "length_ang": 3.241, "bond_order": 0.03, "charge": -0.45, "hydrogen_bonds_accepted": 0, "angle_from_the_leaving_atom": 77}, {"atoms": "W6–O12", "group": "OH", "length_ang": 1.963, "bond_order": 0.72, "charge": -0.87, "hydrogen_bonds_accepted": 0, "angle_from_the_leaving_atom": 157}]}, {"point": "intermediate 1", "what": "an intermediate with the bond whole, and a new group other than water on the metal", "molecules": "W₂H₅O₁₀⁻ + 2 H₂O", "free_energy_at_25_C_kJ_per_mol": {"ωB97M-V": -88.1, "PBE0-D3(BJ)": -84.9, "r²SCAN-D4": -95.2, "LC-ωPBE-D3(BJ)": -85.3, "ωB97M-V in C-PCM": -129.9}, "energy_without_thermal_terms_by_ωB97M-V_kJ_per_mol": -189.7, "centre": "W6", "centre's_charge": 2.06, "centre's_neighbours": [{"atoms": "W6–O5", "group": "O(W), which leaves", "length_ang": 1.935, "bond_order": 0.71, "charge": -0.84, "hydrogen_bonds_accepted": 0}, {"atoms": "W6–O7", "group": "O", "length_ang": 1.736, "bond_order": 1.68, "charge": -0.71, "hydrogen_bonds_accepted": 0, "angle_from_the_leaving_atom": 99}, {"atoms": "W6–O8", "group": "O", "length_ang": 1.733, "bond_order": 1.66, "charge": -0.71, "hydrogen_bonds_accepted": 0, "angle_from_the_leaving_atom": 102}, {"atoms": "W6–O9", "group": "OH", "length_ang": 1.97, "bond_order": 0.68, "charge": -0.84, "hydrogen_bonds_accepted": 1, "angle_from_the_leaving_atom": 146}, {"atoms": "W6–O11", "group": "OH(O)", "length_ang": 2.438, "bond_order": 0.18, "charge": -0.41, "hydrogen_bonds_accepted": 0, "angle_from_the_leaving_atom": 74}, {"atoms": "W6–O12", "group": "OH₂", "length_ang": 2.28, "bond_order": 0.25, "charge": -0.76, "hydrogen_bonds_accepted": 0, "angle_from_the_leaving_atom": 82}]}, {"point": "saddle 2", "what": "Between the two ends of its descents, W6–O5 breaks.", "unstable_mode_per_cm": "49i", "that_mode_mostly_changes": ["O5–W6"], "free_energy_at_25_C_kJ_per_mol": {"ωB97M-V": -53.0, "PBE0-D3(BJ)": -58.9, "r²SCAN-D4": -68.6, "LC-ωPBE-D3(BJ)": -51.3, "ωB97M-V in C-PCM": -95.7}, "energy_without_thermal_terms_by_ωB97M-V_kJ_per_mol": -146.3, "centre": "W6", "centre's_charge": 2.09, "centre's_neighbours": [{"atoms": "W6–O5", "group": "O(W), which leaves", "length_ang": 3.163, "bond_order": 0.03, "charge": -0.83, "hydrogen_bonds_accepted": 2}, {"atoms": "W6–O7", "group": "O", "length_ang": 1.745, "bond_order": 1.56, "charge": -0.72, "hydrogen_bonds_accepted": 1, "angle_from_the_leaving_atom": 85}, {"atoms": "W6–O8", "group": "O", "length_ang": 1.728, "bond_order": 1.7, "charge": -0.7, "hydrogen_bonds_accepted": 0, "angle_from_the_leaving_atom": 166}, {"atoms": "W6–O9", "group": "OH", "length_ang": 1.9, "bond_order": 0.84, "charge": -0.81, "hydrogen_bonds_accepted": 1, "angle_from_the_leaving_atom": 80}, {"atoms": "W6–O10", "group": "OH(O)", "length_ang": 2.421, "bond_order": 0.19, "charge": -0.41, "hydrogen_bonds_accepted": 0, "angle_from_the_leaving_atom": 82}, {"atoms": "W6–O12", "group": "OH", "length_ang": 1.908, "bond_order": 0.82, "charge": -0.82, "hydrogen_bonds_accepted": 0, "angle_from_the_leaving_atom": 60}]}, {"point": "the products' complex", "molecules": "WH₆O₇ + WHO₄⁻ + H₂O", "free_energy_at_25_C_kJ_per_mol": {"ωB97M-V": -68.0, "PBE0-D3(BJ)": -63.0, "r²SCAN-D4": -81.1, "LC-ωPBE-D3(BJ)": -62.1, "ωB97M-V in C-PCM": -113.0}, "energy_without_thermal_terms_by_ωB97M-V_kJ_per_mol": -161.0, "centre": "W6", "centre's_charge": 2.06, "centre's_neighbours": [{"atoms": "W6–O5", "group": "OH(W), which leaves", "length_ang": 4.097, "bond_order": 0, "charge": -0.84, "hydrogen_bonds_accepted": 0}, {"atoms": "W6–O7", "group": "O", "length_ang": 1.739, "bond_order": 1.64, "charge": -0.73, "hydrogen_bonds_accepted": 0}, {"atoms": "W6–O8", "group": "O", "length_ang": 1.752, "bond_order": 1.54, "charge": -0.72, "hydrogen_bonds_accepted": 1}, {"atoms": "W6–O9", "group": "OH", "length_ang": 1.912, "bond_order": 0.85, "charge": -0.81, "hydrogen_bonds_accepted": 0}, {"atoms": "W6–O11", "group": "O(O)", "length_ang": 1.985, "bond_order": 0.66, "charge": -0.51, "hydrogen_bonds_accepted": 0}, {"atoms": "W6–O13", "group": "OH₂", "length_ang": 2.314, "bond_order": 0.23, "charge": -0.74, "hydrogen_bonds_accepted": 0}, {"atoms": "W6–O14", "group": "OH₂", "length_ang": 2.331, "bond_order": 0.22, "charge": -0.75, "hydrogen_bonds_accepted": 0}]}], "barrier": {"at_25_C_kJ_per_mol": {"ωB97M-V": 47.1, "PBE0-D3(BJ)": 39.4, "r²SCAN-D4": 39.1, "LC-ωPBE-D3(BJ)": 47.1, "ωB97M-V in C-PCM": 49.4}, "range_over_the_methods_kJ_per_mol": 10.3, "that_range_as_percent_of_ωB97M-V's_barrier": 22, "by_ωB97M-V_it_runs": "from the reactants' complex to saddle 2", "its_parts_by_ωB97M-V_kJ_per_mol": {"energy_in_a_vacuum": 5.1, "the_continuum": 51.3, "zero_point_energy": -9.0, "thermal_enthalpy": -1.2, "minus_T_times_entropy": 0.8}, "the_same_rise_by_the_structures'_B3LYP-D4_kJ_per_mol": 44.5}, "rates": [{"celsius": 25, "barrier_by_ωB97M-V_kJ_per_mol": 47.1, "log10_of_the_rate_per_second_with_1_mol_per_L_of_etchant": {"ωB97M-V": 4.5, "PBE0-D3(BJ)": 5.9, "r²SCAN-D4": 5.9, "LC-ωPBE-D3(BJ)": 4.5, "ωB97M-V in C-PCM": 4.1}}, {"celsius": 80, "barrier_by_ωB97M-V_kJ_per_mol": 47.6, "log10_of_the_rate_per_second_with_1_mol_per_L_of_etchant": {"ωB97M-V": 5.8, "PBE0-D3(BJ)": 7.0, "r²SCAN-D4": 7.0, "LC-ωPBE-D3(BJ)": 5.8, "ωB97M-V in C-PCM": 5.5}}], "another_path": {"mechanism": "binding first: the metal takes a new group, beside its waters or in place of one, and the bond breaks afterwards", "points": ["the reactants' complex", "saddle 1", "intermediate 1", {"point": "saddle 3", "what": "Between the two ends of its descents, H17 moves from O11 to O14.", "unstable_mode_per_cm": "539i", "that_mode_mostly_changes": ["O11–H17", "O14–H17"], "free_energy_at_25_C_kJ_per_mol": {"ωB97M-V": -66.8, "PBE0-D3(BJ)": -78.4, "r²SCAN-D4": -89.6, "LC-ωPBE-D3(BJ)": -68.5, "ωB97M-V in C-PCM": -89.4}, "energy_without_thermal_terms_by_ωB97M-V_kJ_per_mol": -159.6, "centre": "W6", "centre's_charge": 2.09, "centre's_neighbours": [{"atoms": "W6–O5", "group": "O(W), which leaves", "length_ang": 1.967, "bond_order": 0.64, "charge": -0.87, "hydrogen_bonds_accepted": 0}, {"atoms": "W6–O7", "group": "O", "length_ang": 1.75, "bond_order": 1.54, "charge": -0.76, "hydrogen_bonds_accepted": 1, "angle_from_the_leaving_atom": 125}, {"atoms": "W6–O8", "group": "O", "length_ang": 1.734, "bond_order": 1.67, "charge": -0.72, "hydrogen_bonds_accepted": 0, "angle_from_the_leaving_atom": 119}, {"atoms": "W6–O9", "group": "OH", "length_ang": 1.887, "bond_order": 0.91, "charge": -0.81, "hydrogen_bonds_accepted": 0, "angle_from_the_leaving_atom": 90}, {"atoms": "W6–O11", "group": "O(O)", "length_ang": 2.182, "bond_order": 0.36, "charge": -0.44, "hydrogen_bonds_accepted": 1, "angle_from_the_leaving_atom": 78}], "other_changing_bonds": [{"atoms": "O11–H17", "length_ang": 1.224, "bond_order": 0.41}, {"atoms": "O14–H17", "length_ang": 1.198, "bond_order": 0.43}]}, {"point": "intermediate 2", "what": "an intermediate with the bond whole, and a new group other than water on the metal", "molecules": "W₂H₉O₁₂⁻", "free_energy_at_25_C_kJ_per_mol": {"ωB97M-V": -90.6, "PBE0-D3(BJ)": -74.1, "r²SCAN-D4": -99.0, "LC-ωPBE-D3(BJ)": -88.4, "ωB97M-V in C-PCM": -145.1}, "energy_without_thermal_terms_by_ωB97M-V_kJ_per_mol": -190.5, "centre": "W6", "centre's_charge": 2.04, "centre's_neighbours": [{"atoms": "W6–O5", "group": "O(W), which leaves", "length_ang": 1.916, "bond_order": 0.76, "charge": -0.83, "hydrogen_bonds_accepted": 0}, {"atoms": "W6–O7", "group": "O", "length_ang": 1.752, "bond_order": 1.58, "charge": -0.78, "hydrogen_bonds_accepted": 0, "angle_from_the_leaving_atom": 100}, {"atoms": "W6–O8", "group": "O", "length_ang": 1.741, "bond_order": 1.63, "charge": -0.75, "hydrogen_bonds_accepted": 0, "angle_from_the_leaving_atom": 100}, {"atoms": "W6–O9", "group": "OH", "length_ang": 1.99, "bond_order": 0.65, "charge": -0.85, "hydrogen_bonds_accepted": 1, "angle_from_the_leaving_atom": 153}, {"atoms": "W6–O10", "group": "O(O)", "length_ang": 2.138, "bond_order": 0.42, "charge": -0.54, "hydrogen_bonds_accepted": 1, "angle_from_the_leaving_atom": 80}, {"atoms": "W6–O13", "group": "OH₂", "length_ang": 2.509, "bond_order": 0.14, "charge": -0.7, "hydrogen_bonds_accepted": 1, "angle_from_the_leaving_atom": 80}], "imaginary_modes_counted_as_real_per_cm": ["39i"]}, {"point": "saddle 4", "what": "Between the two ends of its descents, W6–O5 breaks.", "unstable_mode_per_cm": "60i", "that_mode_mostly_changes": ["O5–W6"], "free_energy_at_25_C_kJ_per_mol": {"ωB97M-V": -48.7, "PBE0-D3(BJ)": -52.4, "r²SCAN-D4": -65.2, "LC-ωPBE-D3(BJ)": -46.1, "ωB97M-V in C-PCM": -92.9}, "energy_without_thermal_terms_by_ωB97M-V_kJ_per_mol": -143.3, "centre": "W6", "centre's_charge": 2.07, "centre's_neighbours": [{"atoms": "W6–O5", "group": "O(W), which leaves", "length_ang": 3.009, "bond_order": 0.05, "charge": -0.83, "hydrogen_bonds_accepted": 2}, {"atoms": "W6–O7", "group": "O", "length_ang": 1.73, "bond_order": 1.68, "charge": -0.71, "hydrogen_bonds_accepted": 0, "angle_from_the_leaving_atom": 172}, {"atoms": "W6–O8", "group": "O", "length_ang": 1.743, "bond_order": 1.6, "charge": -0.7, "hydrogen_bonds_accepted": 1, "angle_from_the_leaving_atom": 82}, {"atoms": "W6–O9", "group": "OH", "length_ang": 1.891, "bond_order": 0.88, "charge": -0.82, "hydrogen_bonds_accepted": 0, "angle_from_the_leaving_atom": 77}, {"atoms": "W6–O10", "group": "O(O)", "length_ang": 1.974, "bond_order": 0.68, "charge": -0.51, "hydrogen_bonds_accepted": 0, "angle_from_the_leaving_atom": 67}, {"atoms": "W6–O14", "group": "OH₂", "length_ang": 2.286, "bond_order": 0.25, "charge": -0.75, "hydrogen_bonds_accepted": 0, "angle_from_the_leaving_atom": 84}]}, "the products' complex"], "barrier_at_25_C_kJ_per_mol": {"ωB97M-V": 51.4, "PBE0-D3(BJ)": 45.9, "r²SCAN-D4": 42.6, "LC-ωPBE-D3(BJ)": 52.3, "ωB97M-V in C-PCM": 55.0}}, "net_reaction": {"about": "That bond's reaction with the neutral reagent, between separate molecules in the continuum with no explicit water, each at 1 mol/L but for water, which is pure. Against eight measured equilibria, ωB97M-V's net reactions are 28 kJ/mol (109%) too favourable for the four in which HF replaces a borate's OH, and 6 (47%) off on average for the rest.", "smiles": "OO + [O]=[W](=[O])([OH])[O][W](=[O])(=[O])[OH] >> [O]=[W](=[O])([OH])[OH] + [O]=[W](=[O])([OH])[O]O", "free_energy_at_25_C_kJ_per_mol": {"ωB97M-V": 18.3, "PBE0-D3(BJ)": 21.1, "r²SCAN-D4": 9.4, "LC-ωPBE-D3(BJ)": 25.3, "CCSD(T)": 23.8, "ωB97M-V in C-PCM": 10.6}, "energy_without_thermal_terms_by_ωB97M-V_kJ_per_mol": 23.0}, "other_saddles_or_held_points": {"about": "These are the structures' own B3LYP-D4 energies, with no thermal terms, above the reactants' complex. None is on the paths above.", "list": [{"between": ["the reactants' complex", "an intermediate with the bond whole, and a new group other than water on the metal"], "is_a_saddle": true, "energy_kJ_per_mol": 56.6, "changing_bonds_ang": ["W–O 3.10"]}, {"between": ["intermediate 1", "an intermediate with the bond whole, and a new group other than water on the metal"], "is_a_saddle": true, "energy_kJ_per_mol": 59.4, "changing_bonds_ang": ["O–H 1.21", "O–H 1.20"]}, {"between": ["the products' complex", "an intermediate with the bond whole, and a new group other than water on the metal"], "is_a_saddle": true, "energy_kJ_per_mol": 66.3, "changing_bonds_ang": ["O–W 3.10"]}, {"between": ["an intermediate with the bond whole, and a new group other than water on the metal", "an intermediate with the bond whole, and a new group other than water on the metal"], "is_a_saddle": true, "energy_kJ_per_mol": 68.4, "changing_bonds_ang": ["W–O 2.15", "O–H 1.19", "O–H 1.22"]}, {"between": ["the products' complex", "an intermediate with the bond whole, and a new group other than water on the metal"], "is_a_saddle": true, "energy_kJ_per_mol": 78.4, "changing_bonds_ang": ["O–W 3.02"]}]}, "starts_in_the_search": 7844, "series": ["MO₂(OH)–OMO₂OH, in which what changes is the element M", "WO₂(OH)–OWO₂OH with each etchant"], "structures_ang": {"the separate cluster": ["O -0.228 2.588 -0.839", "W -0.956 1.049 -1.123", "O -0.570 0.574 -2.736", "O -2.811 1.260 -0.918", "O -0.239 -0.227 0.076", "W 1.154 -0.671 1.278", "O 2.332 -1.953 0.576", "O 2.083 0.738 1.639", "O 0.449 -1.233 2.748", "H -3.438 0.774 -1.482", "H 2.223 -2.899 0.780"], "the reactants' complex": ["O -0.496 2.458 -0.744", "W -1.445 1.132 -0.109", "O -2.553 0.710 -1.643", "O -2.705 1.903 0.798", "O -0.247 0.642 1.347", "W 1.376 0.104 2.114", "O 2.739 0.838 1.242", "O 1.443 0.601 3.799", "O 1.520 -1.662 2.029", "O 2.370 0.972 -1.382", "O 2.076 2.368 -1.586", "O -0.052 -0.265 -1.319", "O -2.228 -0.943 0.549", "O -0.152 -2.576 0.110", "H 2.601 0.926 -0.407", "H -0.127 -3.520 -0.105", "H 1.124 2.437 -1.306", "H 0.863 0.113 -1.378", "H 0.033 -1.176 -0.947", "H -2.994 -1.227 0.024", "H -2.104 0.248 -2.369", "H 0.512 -2.414 0.826", "H -1.552 -1.669 0.458"], "saddle 1": ["O -0.235 3.530 -0.126", "W 0.244 1.738 -0.711", "O 1.813 1.534 0.045", "O 0.632 2.181 -2.349", "O -0.237 -0.085 -0.927", "W -0.265 -1.981 -0.525", "O -1.557 -2.462 -1.583", "O 1.268 -2.342 -1.321", "O -0.961 -1.240 1.234", "O 2.305 -0.909 1.133", "O 3.272 -1.414 0.192", "O -0.082 -3.606 0.562", "O -2.063 1.826 -1.228", "O -0.784 1.309 1.314", "H 2.140 0.011 0.798", "H 2.673 -1.838 -0.481", "H -0.274 1.615 2.079", "H -0.816 -1.762 2.036", "H -0.803 -3.822 1.174", "H -0.871 0.300 1.405", "H -2.362 2.661 -1.622", "H -2.358 1.122 -1.829", "H -0.679 3.635 0.729"], "intermediate 1": ["O -0.425 -3.236 -0.953", "W 0.367 -2.584 0.490", "O 0.308 -3.795 1.764", "O 2.063 -2.235 0.106", "O -0.496 -1.009 1.056", "W -1.470 0.645 0.815", "O -2.120 0.799 2.417", "O -2.826 0.139 -0.138", "O -1.357 2.573 0.429", "O 0.970 2.698 1.697", "O 0.719 1.282 1.677", "O -0.238 0.737 -1.102", "O -0.844 -1.228 -2.788", "O 2.330 0.431 -0.194", "H 0.199 3.013 1.157", "H -1.963 3.112 0.964", "H 1.428 0.944 1.043", "H 0.736 0.690 -0.971", "H -0.472 0.010 -1.751", "H -0.745 -2.014 -2.197", "H -1.785 -1.201 -3.020", "H 2.404 -0.555 -0.129", "H 3.215 0.784 -0.371"], "saddle 2": ["O -3.144 0.093 1.431", "W -1.572 -0.944 1.433", "O -1.947 -2.518 2.110", "O -0.303 -0.171 2.410", "O -0.937 -1.131 -0.217", "W 1.017 1.281 -0.824", "O -0.350 2.281 -0.406", "O 2.187 2.361 -1.496", "O 1.608 0.790 0.914", "O 2.591 -0.523 -1.184", "O 3.531 -0.700 -0.111", "O 0.299 0.257 -2.265", "O 1.149 -2.666 -1.037", "O -2.940 2.505 0.419", "H 2.066 -1.399 -1.170", "H 3.040 -0.254 0.624", "H 0.335 -2.224 -0.687", "H 0.907 0.453 1.560", "H -0.371 -0.379 -1.935", "H -2.012 2.482 0.080", "H 1.453 -3.248 -0.324", "H -3.113 1.026 1.041", "H -3.494 2.627 -0.368"], "the products' complex": ["O -2.867 4.422 -0.556", "W -1.658 3.170 -0.327", "O -2.227 1.644 -1.032", "O -0.147 3.639 -1.132", "O -1.350 2.936 1.528", "W 1.162 -0.205 0.748", "O 2.862 -0.165 1.116", "O 0.499 1.040 1.786", "O 0.606 -1.771 1.693", "O 1.913 1.974 -0.845", "O 1.193 0.732 -1.002", "O -0.069 -3.825 -0.027", "O 1.540 -1.828 -0.858", "O -0.943 -0.553 -0.190", "H 1.170 2.640 -0.944", "H -0.673 2.234 1.744", "H -1.563 -0.995 0.411", "H 0.283 -2.578 1.232", "H -0.981 -3.899 -0.352", "H 0.967 -2.631 -0.773", "H 1.449 -1.507 -1.769", "H 0.247 -4.737 0.077", "H -1.411 0.262 -0.526"], "saddle 3": ["O -2.144 -1.891 0.279", "W -0.981 -1.130 1.377", "O -1.490 -1.390 3.037", "O 0.615 -1.867 1.116", "O -0.891 0.721 0.999", "W 0.221 1.912 -0.102", "O 1.224 1.408 -1.445", "O -0.223 3.583 -0.236", "O 1.503 2.015 1.279", "O -2.711 1.523 -0.979", "O -1.374 1.360 -1.485", "O 2.764 -0.259 1.777", "O 1.242 -1.424 -1.625", "O -1.312 -0.967 -2.152", "H -2.660 1.093 -0.100", "H 2.028 1.188 1.512", "H -1.337 0.195 -1.858", "H 3.010 -0.398 2.704", "H 2.034 -0.901 1.603", "H 1.130 -1.674 -0.681", "H 1.438 -0.464 -1.589", "H -0.339 -1.219 -2.052", "H -1.747 -1.415 -1.379"], "intermediate 2": ["O 1.983 0.265 -2.862", "W 1.394 -0.933 -1.741", "O 0.504 -2.162 -2.966", "O 2.773 -1.956 -1.441", "O 1.403 0.130 -0.145", "W 0.932 1.257 1.331", "O 1.593 0.306 2.645", "O 2.075 2.547 1.085", "O -0.369 2.226 2.485", "O -0.600 1.822 -0.049", "O -1.933 2.069 0.449", "O 0.155 -2.250 -0.244", "O -0.880 -0.468 1.511", "O -0.701 0.022 -1.878", "H -1.034 -0.771 2.420", "H -0.553 1.808 3.339", "H -1.718 2.303 1.389", "H -0.308 -1.692 0.429", "H -0.527 -2.790 -0.673", "H -1.717 -0.061 1.222", "H -0.281 -1.843 -3.436", "H -0.756 0.755 -1.175", "H -1.435 -0.585 -1.694"], "saddle 4": ["O -2.082 1.553 -0.913", "W -1.397 0.227 -1.869", "O -2.693 -0.662 -2.646", "O -0.243 0.882 -3.201", "O -0.524 -0.830 -0.723", "W 0.736 0.632 1.586", "O 1.449 1.254 3.034", "O 1.508 1.509 0.292", "O -1.007 1.361 1.514", "O 1.623 -1.084 1.177", "O 2.001 -1.361 -0.182", "O -1.534 -2.519 1.143", "O 1.839 2.206 -2.326", "O -0.302 -0.957 2.860", "H 0.576 1.406 -2.916", "H -1.450 1.498 0.628", "H 1.118 -1.309 -0.636", "H -1.131 -3.395 1.044", "H -1.207 -1.992 0.372", "H 2.674 1.829 -2.643", "H 1.794 1.969 -1.368", "H -0.951 -0.593 3.485", "H -0.798 -1.623 2.288"]}, "run_times": ["search by a learned potential (OrbMol-v2) plus a model of solvation, 6 runs (11 to 23 atoms): 97 to 1,811 s each on 16 vCPUs (AMD EPYC).", "convergence of saddles, with the descents to their ends, by B3LYP-D4 in C-PCM water, in PySCF, 14 runs (23 atoms): 304 to 1,242 s each on 16 vCPUs (AMD EPYC, Intel Xeon).", "relaxation of the lowest candidates by B3LYP-D4 in C-PCM water, in PySCF, 14 runs (23 atoms): 38 to 865 s each on 16 vCPUs (AMD EPYC, Intel Xeon).", "vibrations by B3LYP-D4 in C-PCM water, in PySCF, 13 runs (23 atoms): 527 to 898 s each on 32 vCPUs (AMD EPYC, Intel Xeon).", "def2-TZVPD single points in PySCF, in four functionals in SMD water, and in ωB97M-V also in C-PCM and a vacuum, 21 runs (23 atoms): 664 to 1,395 s each on 8 vCPUs (AMD EPYC, Intel Xeon).", "relaxation of the lowest candidates by B3LYP-D4 in C-PCM water, in PySCF (11 atoms): 675 s on 8 vCPUs (Intel Xeon).", "vibrations by B3LYP-D4 in C-PCM water, in PySCF (11 atoms): 156 s on 16 vCPUs (AMD EPYC).", "relaxation of the lowest candidates by B3LYP-D4 in C-PCM water, in PySCF, 5 runs (4 to 12 atoms): 19 to 207 s each on 4 vCPUs (AMD EPYC, Intel Xeon).", "vibrations by B3LYP-D4 in C-PCM water, in PySCF, 5 runs (4 to 12 atoms): 13 to 170 s each on 4 vCPUs (AMD EPYC).", "search by a learned potential (OrbMol-v2) plus a model of solvation, with no result as it stopped with an error: 42 s on 16 vCPUs (Intel Xeon).", "def2-TZVPD single points in PySCF, in four functionals in SMD water, and in ωB97M-V also in C-PCM and a vacuum, 6 runs (4 to 12 atoms): 22 to 511 s each on 4 vCPUs (AMD EPYC, Intel Xeon).", "search by a learned potential (OrbMol-v2) plus a model of solvation, 3 runs (4 to 8 atoms): 60 to 216 s each on 4 vCPUs (AMD EPYC, Intel Xeon)."]}